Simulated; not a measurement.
{"formula": "NaBa3MoO6", "space_group": "C2/c", "property": "effective masses", "method": {"name": "r²SCAN+U without spin–orbit coupling or phonons, as the bare bands' conductivity masses, averaged over each edge's carriers at 300 K", "program": "The DFT code and BoltzTraP2 26.3.1"}, "notes": ["A carrier's mass is the harmonic mean over directions.", "The distance to the next band is the least at one k-point, among the states within 0.1 eV of the edge.", "A density-of-states mass is that of one band with both spins which would hold as many carriers.", "The moments are held in their order, which a real crystal may have lost at 300 K. Another order, even of nearly the same energy, can halve or double a heavy mass.", "These masses can depend strongly on the U, and with the same U two codes differed by a quarter in one of our tests. Real carriers in such a crystal may hop as small polarons, which are left out.", "Coordinates of k are in the reciprocal axes of the conventional cell.", "The remaining notes are on the crystal's structure and ground state.", "The gap in r²SCAN+U may be too narrow, but a U on Mo or W can also open a gap in a crystal that is really a metal.", "r²SCAN+U can choose the wrong magnetic order, or give one to a crystal that really has none.", "A U can give moments to a compound with one d electron that really has none, as it does the metal SrVO₃, and VO₂, whose ions really pair.", "With a U, an order of the d orbitals can distort a crystal far more than it really does."], "caution": "Some of these results are doubtful; see the notes after them.", "structure": {"cell": {"a": 9.981, "b": 10.26, "c": 7.039, "beta": 93.04}, "sites": [["Na", "4e", 0, 0.7436, 0.25], ["Ba", "4e", 0, 0.3966, 0.25], ["Ba", "8f", 0.1742, 0.0708, 0.3948], ["Mo", "4c", 0.25, 0.25, 0], ["O", "8f", 0.0743, 0.1568, 0.0477], ["O", "8f", 0.1437, 0.4122, 0.9192], ["O", "8f", 0.2373, 0.189, 0.7406]], "relaxed_in": "r²SCAN+U (U = 2.7 eV on Mo)", "starting_structure": "a guess, made by putting other elements into another crystal's structure, and relaxing or resizing it with learned potentials"}, "values": {"electron_mass_mₑ": 1.6, "electron_masses_by_direction_mₑ": {"at 21° from the normal to the ab plane": 0.98, "at 13° from [10−1]": 1.9, "along b": 3.8}, "electron_density_of_states_mass_mₑ": 1.1, "effective_density_of_conduction_states_at_300_K_per_cm3": 2.9e+19, "conduction_bottom_at": "zone-boundary point k = (0, 1, 0)", "distance_to_the_next_conduction_band_of_its_spin_eV": 0.22, "distance_to_the_conduction_bottom_of_the_other_spin_eV": 0.43, "hole_mass_mₑ": 9.0, "hole_masses_by_direction_mₑ": {"at 13° from a": 7.1, "at 13° from the normal to the ab plane": 9.1, "along b": 12}, "hole_density_of_states_mass_mₑ": 7.3, "effective_density_of_valence_states_at_300_K_per_cm3": 5e+20, "valence_top_at": "near k = (0, 0.4, 0)", "distance_to_the_next_valence_band_of_its_spin_eV": 0.0, "distance_to_the_valence_top_of_the_other_spin_eV": 1.58}, "ground_state": {"method": "r²SCAN+U", "program": "dft", "energy_above_hull_meV_per_atom": 0, "magnetic_order": "ferromagnetic", "kind_of_order_is_decided_in_this_method": false}, "notes_on_the_results": {"notes": ["The remaining notes are on the crystal's structure and ground state.", "The crystal's relaxation began in space group R-3c with 22 atoms in the primitive cell, and didn't keep that symmetry.", "The magnetic order is undecided, since the lowest states are too close to rank with confidence.", "The gap depends on the order: in r²SCAN+U and on the same k-points, another state, with opposed spins and no net moment, has a gap that is 0.16 eV wider."], "on_the_method": {"known_error": "We have no test on magnets or on bands as narrow as its holes', whose masses depend strongly on the functional and the U, and whose real carriers often hop as small polarons."}}, "run_times": {"this_property": ["r²SCAN+U single point with band energies, 6 runs (22 atoms, 128 k-points, spin-polarised): from 22 s (bands at 1 k-point) to 3.6 min (bands at 283 k-points) on 16 vCPUs, summing to 9.7 min.", "BoltzTraP2, band interpolation and Boltzmann transport (22 atoms, 7 bands, 558 irreducible k-points): 4 s on 4 vCPUs (Intel Xeon).", "Together these used 2.6 vCPU-hours."]}}